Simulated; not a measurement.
{"formula": "CsDyS4", "space_group": "P4/nbm", "property": "point defect", "of": {"defect": "interstitial H"}, "method": {"name": "DD-RSH-CAM supercell at one k-point, with the atoms held where r²SCAN+rVV10 left them after a search in PBEsol, and corrected for its size", "program": "VASP 6.6.1, with our DFT code for the band gap and the permittivities, and pydefect 0.10.1 for the correction", "known_error": "Hydrogen's levels were 0.13 eV from measured ones on average in eight semiconductors."}, "notes": ["Charges from +1 to −1 were calculated, in a supercell of 48 atoms whose images lie 11.9 Å apart. There, at one mean-value k-point, away from Γ, VASP relaxed ten defect structures with PBEsol, and then, with r²SCAN+rVV10, the best at each charge that the defect held. A relaxation stops, often at its first step in the second functional, once it is predicted to gain under 4 meV more in the first or 8 meV in the second, and that gain is counted. One that runs out of steps may have up to 50 meV left. The size correction (after Kumagai and Oba) uses a static permittivity of 7.0 to 10.0 by axis.", "Only its likeliest places were calculated, so a lower one may have been missed. Only the nearest neighbours are listed, so longer bonds may be left out.", "The remaining notes are on the crystal's structure and ground state.", "Dy is calculated as trivalent, with its 4f electrons held in the core, so their moment and levels are left out. Its PAW file is pslibrary's, regenerated with an added f projector that was set by agreement with VASP.", "The gap in r²SCAN+rVV10 is typically 20 to 30% too narrow, by our tests."], "structure": {"origin_choice": 2, "cell": {"a": 5.931, "c": 8.568}, "sites": [["Cs", "2a", 0.25, 0.25, 0], ["Dy", "2b", 0.25, 0.25, 0.5], ["S", "8m", 0.1245, 0.8755, 0.3125]], "relaxed_in": "r²SCAN+rVV10", "starting_structure": "a calculated one from the Alexandria database"}, "values": {"host_band_gap_eV": 2.53, "stable_charges": [1, -1], "transition_levels": [{"charges": "+1/-1", "above_valence_band_eV": 0.76, "below_conduction_band_eV": 1.77}]}, "ground_state": {"method": "r²SCAN+rVV10", "program": "our DFT code", "energy_above_hull_meV_per_atom": 2, "magnetic_order_without_4f_moments": "none"}, "notes_on_the_results": {"notes": ["VASP then ran DD-RSH-CAM on three of the defect's structures and on the perfect cell, with the atoms held. Those are the states that were stable in r²SCAN or might become so, and the hybrid hasn't tested any other charge. The valence-band top is the perfect cell's highest level, moved by r²SCAN's step from its k-point to the true top, and the gap of 2.5 eV is DD-RSH-CAM's by our DFT code. The 4f electrons of Dy are held in the core, so any band edge, level or trapping that they would bring is left out. DD-RSH-CAM's share of exact exchange falls from 100% at short range to 19% at long range, which is the inverse of the crystal's electronic permittivity, and is half way between at 0.4 Å.", "As the Fermi level rises through the gap, the defect's charge goes from +1 to −1. (+1/−1) lies 0.76 eV above the valence-band top and 1.77 eV below the conduction-band bottom. It takes more than one electron at once (negative U), and there the charge 0 lies 0.44 eV higher.", "Counting from the valence-band top, the study from r²SCAN+rVV10's energies, in HSE06's gap of 2.0 eV, has (+1/−1) at 0.34 eV. That puts (+1/−1) 1.65 eV below HSE06's conduction-band bottom.", "At a charge of +1, it has 1 S at 1.35 Å. At a charge of −1, it has 2 S at 1.55 Å."]}, "run_times": {"this_property": ["Our DFT code, r²SCAN DFPT permittivity and Born charges with their ground state (12 atoms, 64 k-points, 64-point k-mesh for the field's response in a reduced basis, 672-point k-mesh for the sum of the electric susceptibility): 2.2 min on 16 vCPUs (Intel Xeon).", "Our DFT code, RPA@r²SCAN dielectric matrix at one q-point with its ground state (12 atoms, 2 k-points, 1,257 empty bands, 150 eV screening cutoff): 22 s on 16 vCPUs (AMD EPYC).", "Our DFT code, DD-RSH-CAM single point (12 atoms, 64 k-points): 3.1 min on 16 vCPUs (Intel Xeon).", "Our DFT code, DD-RSH-CAM's screened stand-in single point with band energies (12 atoms, 64 k-points, bands at 1 k-point): 3.2 min on 16 vCPUs (Intel Xeon).", "Our DFT code, r²SCAN single point, 2 runs (12 atoms): 5 s (36 k-points) and 10 s (150 k-points) on 4 vCPUs (AMD EPYC).", "Our DFT code, r²SCAN single point with band energies (12 atoms, 36 k-points, bands at 65 k-points): 7 s on 16 vCPUs (AMD EPYC).", "Our DFT code, r²SCAN single point with band energies, 2 runs (12 atoms): 7 s (36 k-points, bands at 17 k-points) and 8 s (64 k-points, bands at 4 k-points) on 4 vCPUs (AMD EPYC).", "Our DFT code, HSE06 single point with band energies (12 atoms, 64 k-points, bands at 1 k-point): 84 s on 16 vCPUs (AMD EPYC).", "Our DFT code, r²SCAN DFPT Γ-point phonons, permittivity and Born charges with their ground state (12 atoms, 64 k-points, 64-point k-mesh for the field's response in a reduced basis, 672-point k-mesh for the sum of the electric susceptibility): 3.4 min on 16 vCPUs (AMD EPYC).", "pydefect, finite-size charge corrections, 13 runs: 2 to 3 s each on 4 vCPUs, summing to 34 s.", "Its runs, timed or not, include those on the perfect crystal, and the semilocal search for the defect's structures."]}}